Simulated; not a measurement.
{"material": "amorphous SiO₂/largely crystalline HfO₂ with an oxide layer of 75% B and 25% P", "family": "dipole layers between amorphous silica and largely crystalline hafnia", "design": {"dopant": "P", "codopant": "B", "share": 75}, "added_cations_1e14_per_cm2": {"B": 5.44, "P": 1.81}, "method": "Learned potentials made this structure. NEP89 quenched the two films, and PET-MAD relaxed them, and then, with every mass set to 25 u, melted the middle of the stack at 5000 K, held it at 3200 K for 4.5 ps, cooled it to 1400 K in 9 ps and then to 100 K, and relaxed it. r²SCAN at 500 eV (PAW, Γ point, dipole correction) then relaxed it for up to 12 steps, towards 0.12 eV/Å. Atoms tagged 0 stayed where the potentials put them, and those tagged 2 moved as one body. The undoped stacks' and crystalline oxides' values were calculated beforehand in the DFT code, with the same PAW files. A threshold shift is the vacuum step of a blank, which is the same stack with a layer of HfO₂, less this stack's. In trials with P alone, no chain of bonds joined the silica to the hafnia in 3 of 16 cells. The shift of such a cell is that of two separate faces with the oxide between them, and not of a bonded gate stack.", "check_against_measurements": "This method missed its check: for six elements, differences between mean shifts were 0.32 V off, where 0.25 was allowed and predicting no change gives 0.44. That supports a large change's direction, and not its size. The other quantities are unchecked. No measured shift was compared for B. No measured shift was compared for P.", "limits": "There is no silicon channel, gate metal or fixed charge, and the layer was put at the interface by hand. The potentials have no explicit long-range electrostatics. PET-MAD's energies favour large dipoles more than r²SCAN's do, so it probably exaggerates differences between layers. The slab's free faces can set its gap. The melt's height is fixed by an assumed volume for each oxide, which the added thickness mostly repeats.", "note": "This is one small glass. Its step scatters from glass to glass by 0.6 to 1.2 V, depending on the layer, so only the mean of many is a prediction. A state's shares are as the DFT code divides it among the atoms, and another division would give other shares.", "zero_of_the_shifts": "The blank only adds HfO₂ to HfO₂, which should shift nothing, yet its vacuum step lies 0.26 ± 0.05 V from that of the stack with no layer, for an unknown cause. So the zero of these shifts is unsure by about that much, and those from the blank were mostly more negative than the measured ones.", "threshold_shift_of_all_cells_V": {"mean": -0.31, "standard_error": 0.099, "cells": 124, "mean_from_the_stack_with_no_layer": -0.061}, "r2SCAN": {"vacuum_step_hafnia_less_silica_eV": -0.622, "slab_gap_eV": 4.348, "highest_filled_state_shares": {"Si": 0.0, "O": 0.95, "Hf": 0.03, "B": 0.0, "P": 0.02}, "lowest_empty_state_shares": {"Si": 0.0, "O": 0.4, "Hf": 0.6, "B": 0.0, "P": 0.0}, "threshold_shift_V": -1.004, "largest_force_left_eV_per_angstrom": 0.127, "dopants": {"B": {"effective_coordination_number": 2.91, "oxygen_bond_angstrom": 1.366, "share_of_its_oxygens_on_Si": 0.25, "share_of_its_oxygens_on_Hf": 0.5}, "P": {"effective_coordination_number": 3.94, "oxygen_bond_angstrom": 1.538, "share_of_its_oxygens_on_Si": 0.0, "share_of_its_oxygens_on_Hf": 0.62}}, "Si_O_Si_bridges": 46, "oxygens_on_one_Si": 4, "O_O_bonds": 0}, "structure_from_the_learned_potentials": {"cell_angstrom": [10.5, 10.5, 29.0], "elements": "Si Si O O Si O O Si O Si Si Si O O O O Si Si O O O O Si O O O O O Si O Si O O O O O Si O Si O Si O O O O O O O O O Si O Si Si Si Si O Si O O O O O Si Si O O O O O O Si O O O O O O Hf O O O O O Hf O O Hf O Hf O O Hf O O O Hf Hf O Hf Hf O O Hf O O O O Hf Hf O Hf Hf Hf O O O O Hf O O O O O O O Hf O Hf Hf O O Hf O O O O Hf Hf Hf O Hf O O O O B O P B B B O O B B O O O O O O O O O P", "tags": "1001111011100101110100101010010110101001110001111110100011100001001110101122122121122222211111211212222112122221212111122211111121222121212111221111111111111111111111", "positions_angstrom": [[6.89, 4.18, 13.018], [10.06, 7.42, 6.332], [2.42, 7.739, 7.47], [3.625, 8.237, 9.849], [10.426, 0.516, 13.199], [0.719, 3.497, 9.542], [6.313, 5.47, 10.048], [6.4, 3.985, 6.878], [5.745, 10.474, 10.983], [2.381, 1.497, 12.035], [8.412, 2.213, 11.506], [7.18, 6.887, 6.026], [9.618, 8.591, 7.384], [3.944, 1.308, 12.336], [2.889, 2.609, 8.394], [0.772, 9.165, 9.946], [1.065, 4.039, 11.032], [7.672, 4.704, 9.589], [6.654, 5.325, 5.936], [10.209, 4.463, 11.824], [2.307, 5.9, 5.675], [6.117, 7.909, 5.295], [5.033, 5.176, 10.977], [0.992, 3.598, 6.869], [4.07, 4.272, 10.049], [8.722, 7.001, 5.466], [10.024, 7.156, 11.654], [6.251, 1.048, 8.442], [8.091, 9.01, 7.749], [5.486, 4.31, 12.231], [3.432, 8.661, 8.321], [2.028, 0.772, 10.621], [1.508, 0.891, 13.241], [0.709, 1.144, 8.316], [7.927, 5.344, 12.437], [4.889, 4.062, 7.448], [9.22, 5.726, 11.518], [2.571, 5.163, 8.149], [4.986, 8.916, 5.92], [1.997, 7.675, 11.933], [1.521, 0.042, 9.286], [10.432, 9.562, 12.42], [0.806, 8.001, 5.428], [0.138, 6.085, 7.093], [6.625, 2.439, 6.297], [7.498, 2.699, 12.74], [8.001, 0.964, 10.597], [7.699, 8.921, 14.474], [9.787, 1.665, 12.194], [8.831, 5.784, 9.935], [3.646, 7.958, 11.418], [2.778, 10.134, 8.313], [0.458, 8.464, 11.411], [1.266, 2.675, 8.203], [3.678, 4.028, 8.515], [6.469, 0.862, 6.818], [4.323, 6.519, 11.567], [4.958, 0.046, 12.437], [8.172, 3.396, 10.402], [7.447, 4.266, 8.078], [7.717, 10.283, 6.761], [4.834, 8.659, 7.526], [3.55, 8.438, 5.234], [6.828, 0.241, 9.793], [1.484, 5.181, 6.923], [7.299, 7.582, 7.511], [1.999, 3.051, 11.867], [7.608, 9.418, 9.237], [9.746, 0.355, 14.632], [5.354, 0.035, 5.893], [4.062, 9.174, 12.341], [2.321, 7.546, 5.856], [10.389, 1.007, 19.838], [7.893, 4.348, 20.178], [3.688, 4.396, 23.715], [6.134, 7.891, 23.763], [8.302, 2.986, 18.024], [6.454, 6.139, 21.951], [7.57, 0.891, 22.231], [3.003, 7.843, 19.998], [3.733, 6.136, 21.755], [2.09, 1.028, 16.174], [10.454, 8.037, 19.632], [8.987, 9.638, 21.754], [7.571, 4.39, 22.237], [8.941, 7.891, 23.712], [3.687, 0.892, 23.706], [2.322, 7.888, 22.233], [6.129, 0.886, 23.756], [1.208, 1.004, 18.02], [5.691, 2.59, 18.251], [0.06, 2.655, 17.749], [9.376, 9.749, 19.539], [5.62, 7.458, 13.943], [8.935, 0.893, 23.707], [6.634, 0.386, 16.158], [8.735, 9.78, 16.013], [10.235, 6.138, 23.34], [7.878, 7.911, 20.087], [2.322, 4.39, 22.237], [4.987, 9.637, 23.334], [6.452, 2.641, 21.949], [1.207, 9.639, 21.953], [6.624, 4.406, 18.619], [2.476, 0.987, 19.866], [6.133, 4.386, 23.766], [5.474, 9.284, 18.695], [8.981, 2.644, 21.755], [4.984, 6.137, 23.342], [2.319, 0.891, 22.235], [3.732, 2.647, 21.756], [9.484, 6.338, 19.779], [7.574, 7.888, 22.236], [3.963, 2.684, 19.593], [1.203, 6.138, 21.946], [9.395, 4.068, 16.181], [3.02, 3.127, 17.653], [8.336, 6.139, 18.1], [9.484, 2.865, 19.743], [8.939, 4.396, 23.712], [3.735, 9.636, 21.75], [1.202, 2.639, 21.945], [7.768, 0.882, 20.011], [5.642, 6.395, 18.931], [3.342, 5.579, 17.596], [2.631, 4.334, 20.139], [9.117, 6.083, 16.086], [7.922, 9.689, 18.041], [10.234, 9.638, 23.342], [3.764, 5.941, 19.634], [0.884, 7.887, 23.762], [0.878, 0.891, 23.764], [4.984, 2.639, 23.341], [5.094, 4.303, 19.962], [0.882, 4.387, 23.763], [9.403, 8.016, 16.421], [3.691, 7.89, 23.705], [3.715, 9.731, 19.58], [10.233, 2.64, 23.339], [6.447, 0.689, 18.497], [4.962, 0.878, 19.883], [6.842, 7.815, 18.277], [6.458, 9.638, 21.943], [8.981, 6.141, 21.754], [7.817, 6.475, 14.707], [6.502, 7.824, 16.318], [5.588, 0.247, 15.256], [10.426, 4.592, 19.709], [6.814, 7.683, 14.769], [9.425, 3.234, 17.195], [1.489, 5.49, 14.779], [1.923, 6.187, 12.264], [2.059, 5.713, 13.507], [4.462, 4.095, 15.8], [3.149, 0.26, 16.458], [5.832, 4.425, 15.69], [6.478, 4.121, 14.548], [6.501, 4.957, 16.7], [5.744, 0.186, 13.85], [4.298, 0.148, 15.736], [0.377, 6.098, 15.104], [2.985, 10.111, 17.72], [2.094, 4.552, 15.664], [1.816, 5.503, 11.108], [10.302, 10.236, 17.622], [3.221, 4.336, 16.72]]}, "structure_after_r2SCAN": {"cell_angstrom": [10.5, 10.5, 29.0], "elements": "Si Si O O Si O O Si O Si Si Si O O O O Si Si O O O O Si O O O O O Si O Si O O O O O Si O Si O Si O O O O O O O O O Si O Si Si Si Si O Si O O O O O Si Si O O O O O O Si O O O O O O Hf O O O O O Hf O O Hf O Hf O O Hf O O O Hf Hf O Hf Hf O O Hf O O O O Hf Hf O Hf Hf Hf O O O O Hf O O O O O O O Hf O Hf Hf O O Hf O O O O Hf Hf Hf O Hf O O O O B O P B B B O O B B O O O O O O O O O P", "tags": "1001111011100101110100101010010110101001110001111110100011100001001110101122122121122222211111211212222112122221212111122211111121222121212111221111111111111111111111", "positions_angstrom": [[7.038, 4.315, 12.952], [10.06, 7.42, 6.332], [2.42, 7.739, 7.47], [3.694, 8.245, 9.83], [10.641, 0.827, 12.978], [0.66, 3.543, 9.466], [6.352, 5.636, 9.983], [6.4, 3.985, 6.878], [5.75, 10.339, 10.863], [2.562, 1.713, 11.825], [8.489, 2.343, 11.426], [7.18, 6.887, 6.026], [9.618, 8.591, 7.384], [4.13, 1.5, 12.033], [2.889, 2.609, 8.394], [0.77, 9.26, 9.92], [1.088, 4.185, 10.886], [7.699, 4.83, 9.545], [6.654, 5.325, 5.936], [10.289, 4.643, 11.744], [2.307, 5.9, 5.675], [6.117, 7.909, 5.295], [5.1, 5.286, 10.936], [0.992, 3.598, 6.869], [4.142, 4.361, 10.014], [8.722, 7.001, 5.466], [10.025, 7.346, 11.606], [6.251, 1.048, 8.442], [8.091, 9.01, 7.749], [5.638, 4.383, 12.135], [3.432, 8.661, 8.321], [2.109, 0.882, 10.516], [1.721, 1.142, 13.054], [0.709, 1.144, 8.316], [8.007, 5.51, 12.359], [4.889, 4.062, 7.448], [9.281, 5.893, 11.434], [2.571, 5.163, 8.149], [4.986, 8.916, 5.92], [2.028, 7.78, 11.822], [1.541, 0.085, 9.264], [10.622, 9.767, 12.42], [0.806, 8.001, 5.428], [0.138, 6.085, 7.093], [6.625, 2.439, 6.297], [7.735, 2.863, 12.756], [7.898, 1.093, 10.635], [8.144, 9.658, 13.909], [9.975, 1.824, 11.841], [8.881, 5.903, 9.848], [3.707, 8.074, 11.412], [2.778, 10.134, 8.313], [0.503, 8.618, 11.406], [1.266, 2.675, 8.203], [3.678, 4.028, 8.515], [6.469, 0.862, 6.818], [4.363, 6.608, 11.592], [5.004, 0.144, 12.287], [8.194, 3.531, 10.362], [7.447, 4.266, 8.078], [7.717, 10.283, 6.761], [4.834, 8.659, 7.526], [3.55, 8.438, 5.234], [6.859, 0.256, 9.774], [1.484, 5.181, 6.923], [7.299, 7.582, 7.511], [2.149, 3.257, 11.632], [7.714, 9.473, 9.241], [9.979, 1.04, 14.392], [5.354, 0.035, 5.893], [3.935, 9.38, 12.285], [2.321, 7.546, 5.856], [10.586, 1.84, 19.368], [8.057, 5.215, 19.664], [3.886, 5.248, 23.208], [6.332, 8.742, 23.256], [8.366, 3.81, 17.49], [6.652, 6.99, 21.444], [7.768, 1.742, 21.724], [3.17, 8.69, 19.505], [3.931, 6.987, 21.248], [2.229, 1.818, 15.7], [10.578, 8.796, 19.137], [9.185, 10.49, 21.247], [7.769, 5.241, 21.73], [9.139, 8.743, 23.205], [3.885, 1.743, 23.199], [2.52, 8.739, 21.726], [6.327, 1.738, 23.249], [1.375, 1.837, 17.575], [5.819, 3.436, 17.754], [0.097, 3.379, 17.193], [9.588, 10.537, 19.074], [6.05, 8.297, 13.284], [9.133, 1.744, 23.2], [6.858, 1.155, 15.743], [8.902, 10.487, 15.663], [10.433, 6.99, 22.833], [8.013, 8.715, 19.564], [2.52, 5.242, 21.73], [5.185, 10.488, 22.828], [6.65, 3.492, 21.442], [1.405, 10.491, 21.446], [6.759, 5.28, 18.092], [2.68, 1.804, 19.417], [6.331, 5.237, 23.26], [5.631, 10.139, 18.128], [9.179, 3.496, 21.248], [5.182, 6.989, 22.836], [2.517, 1.742, 21.728], [3.93, 3.498, 21.249], [9.587, 7.096, 19.252], [7.772, 8.74, 21.729], [4.164, 3.508, 19.154], [1.401, 6.99, 21.439], [9.47, 4.838, 15.634], [3.045, 3.751, 17.331], [8.39, 6.88, 17.555], [9.59, 3.645, 19.212], [9.137, 5.248, 23.206], [3.933, 10.488, 21.243], [1.4, 3.491, 21.438], [7.976, 1.802, 19.495], [5.75, 7.297, 18.431], [3.465, 6.212, 17.134], [2.805, 5.174, 19.654], [9.382, 6.863, 15.625], [8.098, 10.5, 17.635], [10.432, 10.49, 22.835], [3.906, 6.784, 19.137], [1.082, 8.738, 23.256], [1.076, 1.742, 23.257], [5.182, 3.491, 22.834], [5.266, 5.173, 19.454], [1.08, 5.238, 23.256], [9.636, 8.748, 16.077], [3.889, 8.741, 23.198], [3.911, 10.56, 19.091], [10.431, 3.491, 22.832], [6.632, 1.555, 18.0], [5.176, 1.699, 19.398], [6.983, 8.652, 17.767], [6.656, 10.489, 21.436], [9.179, 6.992, 21.247], [8.055, 7.197, 14.266], [6.801, 8.774, 15.732], [5.756, 0.908, 14.949], [10.555, 5.379, 19.093], [7.18, 8.495, 14.211], [9.489, 3.998, 16.651], [1.568, 5.928, 14.429], [1.965, 6.307, 11.972], [2.129, 5.742, 13.173], [4.402, 4.61, 15.359], [3.272, 1.066, 16.051], [5.769, 4.977, 15.365], [6.601, 4.381, 14.475], [6.241, 5.848, 16.242], [5.839, 0.508, 13.616], [4.508, 1.03, 15.49], [0.634, 6.833, 14.634], [3.051, 10.886, 17.282], [2.004, 5.067, 15.448], [1.8, 5.678, 10.797], [10.486, 11.018, 17.198], [3.24, 4.927, 16.357]]}, "run_times": ["melt and quench of 2 cells with the learned potential PET-MAD, 64 runs (166 atoms): 1,981 to 5,864 s each on 4 vCPUs (AMD EPYC, Intel Xeon).", "r²SCAN relaxation, 127 runs (166 atoms): 99 to 917 s each on 16 vCPUs (AMD EPYC, Intel Xeon).", "HSE06 single point, 4 runs (166 atoms): 399 to 1,049 s each on 16 vCPUs (AMD EPYC, Intel Xeon)."]}